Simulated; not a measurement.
{"formula": "C9H14N3O10S3Tb", "space_group": "P-1", "property": "Bader charges", "method": {"name": "r²SCAN+rVV10, with Bader's analysis of the density", "program": "our DFT code", "known_error": "In our tests on ten compounds of lanthanides with 4f in the core, our DFT code's charge on the lanthanide was 0.03 to 0.08 e higher than VASP's, and no other element's differed by more."}, "notes": ["Sites are numbered by element in the order of the structure's list, and are given only where an element's atoms differ by 0.05 e or more.", "A Bader charge is not an oxidation state: in a salt it's usually smaller, and in an alloy it also counts how the atoms share the space.", "Our own script averages the atoms' charges, and gives any maximum of the density on a bond between two like atoms of a non-metal or metalloid to those atoms.", "The remaining notes are on the crystal's structure and ground state.", "Tb is calculated as trivalent, with its 4f electrons held in the core, so their moment and levels are left out. Its PAW file is pslibrary's, regenerated with an added f projector that was set by agreement with VASP.", "Tb's filled 4f level can really lie above the anions' bands, and narrow the gap greatly.", "The gap in r²SCAN+rVV10 is usually too narrow, unless a real 4f level lies inside it."], "structure": {"cell": {"a": 8.25, "b": 8.846, "c": 11.478, "alpha": 100.05, "beta": 98.95, "gamma": 95.6}, "sites": [["N", "2i", 0.1167, 0.0453, 0.3201], ["N", "2i", 0.1125, 0.8892, 0.5888], ["N", "2i", 0.1235, 0.1394, 0.7074], ["H", "2i", -0.0028, 0.4266, 0.7307], ["H", "2i", 0.005, 0.7966, 0.9741], ["H", "2i", 0.0703, 0.2498, 0.16], ["H", "2i", 0.0793, 0.5103, 0.1378], ["H", "2i", 0.2166, 0.7396, 0.4975], ["H", "2i", 0.2034, 0.0868, 0.096], ["H", "2i", 0.2187, 0.8365, 0.8728], ["H", "2i", 0.3651, 0.2099, 0.4308], ["H", "2i", 0.3325, -0.0068, 0.038], ["H", "2i", 0.3423, 0.6518, 0.5582], ["H", "2i", 0.3569, 0.3284, 0.6777], ["H", "2i", 0.3701, 0.956, 0.8586], ["H", "2i", 0.4108, 0.4064, 0.4987], ["H", "2i", 0.436, 0.7016, 0.3311], ["Tb", "2i", 0.4731, 0.3293, 0.0838], ["C", "2i", -0.0062, 0.4052, 0.8212], ["C", "2i", 0.0292, 0.9059, 0.2771], ["C", "2i", 0.0387, 0.1434, 0.3862], ["C", "2i", 0.1686, 0.435, 0.8938], ["C", "2i", 0.189, 0.0302, 0.6409], ["C", "2i", 0.334, 0.3256, 0.4236], ["C", "2i", 0.3776, 0.3585, 0.3074], ["C", "2i", 0.4524, 0.2556, 0.7], ["C", "2i", 0.485, 0.2701, 0.8341], ["O", "2i", 0.0074, 0.8296, 0.8978], ["O", "2i", 0.2132, 0.3508, 0.9674], ["O", "2i", 0.2539, 0.5509, 0.8743], ["O", "2i", 0.27, 0.3634, 0.218], ["O", "2i", 0.2902, 0.6625, 0.4782], ["O", "2i", 0.3206, 0.0877, 0.092], ["O", "2i", 0.3399, 0.8608, 0.887], ["O", "2i", 0.4624, 0.5951, 0.1036], ["O", "2i", 0.4594, 0.1592, 0.8858], ["O", "2i", 0.4697, 0.6265, 0.6994], ["S", "2i", 0.1244, 0.3344, 0.4447], ["S", "2i", 0.129, 0.7774, 0.1881], ["S", "2i", 0.3916, 0.062, 0.6176]], "relaxed_in": "r²SCAN+rVV10", "starting_structure": "a measured one from the Crystallography Open Database"}, "values": {"mean_charges_e": {"N": -1.27, "H": 0.41, "Tb": 2.32, "C": 0.87, "O": -1.27, "S": 0.21}, "charges_of_unlike_sites_e": {"H1": 0.11, "H2": 0.6, "H3": 0.63, "H4": 0.12, "H5": 0.61, "H6": 0.63, "H7": 0.65, "H8": 0.13, "H9": 0.63, "H10": 0.61, "H11": 0.12, "H12": 0.64, "H13": 0.09, "H14": 0.16, "C1": -0.14, "C2": 1.05, "C3": 1.01, "C4": 1.77, "C5": 1.02, "C6": -0.13, "C7": 1.71, "C8": -0.15, "C9": 1.72, "O1": -1.23, "O2": -1.3, "O3": -1.29, "O4": -1.28, "O5": -1.24, "O6": -1.25, "O7": -1.27, "O8": -1.31, "O9": -1.28, "O10": -1.27, "S1": 0.25, "S2": 0.16, "S3": 0.23}, "mean_basin_volumes_Å3": {"N": 14.9, "H": 3.4, "Tb": 13.1, "C": 6.6, "O": 16.0, "S": 25.1}}, "ground_state": {"method": "r²SCAN+rVV10", "program": "our DFT code", "energy_above_hull_meV_per_atom": 143, "magnetic_order_without_4f_moments": "none"}, "notes_on_the_results": {"notes": ["The remaining notes are on the crystal's structure and ground state.", "Its volume ends 6% smaller than in the measured structure from which it began. The calculation leaves out thermal and zero-point expansion."]}, "run_times": {"this_property": ["Our DFT code, r²SCAN+rVV10 single point with Bader charges (80 atoms, 60 k-points): 76 s on 16 vCPUs (AMD EPYC)."]}}